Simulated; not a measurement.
{"property": "hyperfine couplings of a paramagnetic defect, as ESR and ENDOR would see them", "host": "monoclinic HfO₂", "formula": "HfO2", "defect": "F on a site of O next to Lu on a site of Hf", "symbol": "F_O–Lu_Hf", "charge": 1, "spin_S": "1/2", "lies_on": "site 2 of O's 2 kinds (3 Hf at a mean 2.08 Å in the crystal)", "method": "Every coupling is calculated by DFT, and not measured, in the plane-wave PAW program VASP 6.6.1 (a patched build), with the tensors as in Szász, Hornos, Marsman and Gali (Phys. Rev. B 88, 075202). Each is under its method's name: the screened hybrid HSE06; DD-PBE0, an unscreened hybrid with a share of 1/ε∞ = 0.22 of exact exchange (with ε∞ from r²SCAN in our DFT code); the meta-GGA r²SCAN; or the GGA PBEsol. With less exact exchange a trapped carrier tends to spread further. The cell has 144 sites, on r²SCAN's lattice from our DFT code, with the Γ point alone, a cutoff of 400 eV and the PAW files F, Hf_sv, Lu and O. The starting structure and the spin came from an earlier search over sites, shapes and spins, in r²SCAN and HSE06 in our DFT code. HSE06 relaxed it at that spin, aiming at forces under 0.05 eV/Å. Each method was then made self-consistent at that one structure and spin, from HSE06's orbitals. The contact term includes VASP's perturbative term for the core's polarisation at F and O, which VASP finds with a GGA's potential in every method. It leaves out the frozen core's polarisation at Hf and Lu. No quadrupole coupling is given for Lu and Hf, as the field gradient there depends too much on the PAW file or on spin–orbit coupling. The calculation is scalar-relativistic, with no spin–orbit coupling, and so has no g shift and no orbital term. It has no vibrations either. Nuclear spins, moments and abundances are from EasySpin's table, after Stone (IAEA INDC(NDS)-0658 and 0650).", "lab_check": "For nuclei other than transition-metal guests' own, the method passed its check against 73 measured couplings of 45 centres: HSE06's median error in a coupling's size was 7%, with 65 within 30%. DD-PBE0's was 7%, r²SCAN's 10% and PBEsol's 19%. HSE06's median error in 16 measured quadrupole couplings' sizes was 8%, and 58 of 71 centres had the point group of their source's model. Signs weren't checked, and many of the measured values were read from abstracts or from others' tables. Another 8 measured centres have no finished calculation.", "known_error": "In tests in HSE06 on a few centres, the largest coupling of the atom with the most spin changed by up to 7% in a cell twice as large (5 centres, in SiC, AlN, Si₃N₄ and HfO₂), by up to 3% with a higher cutoff and finer grids (9 centres), and by under 1% when relaxed further (10). In the first two of those tests, weaker couplings changed by up to 11% and 6%. All of those were at the Γ point. For five more centres in smaller cells of InGaZnO₄, In₂O₃ and ZnO, three of them at a mean-value point, the higher cutoff and finer grids changed none by over 4%. In narrower gaps the spin reaches further, and the errors are larger: for Se⁺ in Si, in PBEsol, 512 sites on a mesh changed the nearest Si's coupling by about 20%, and a weaker one by over a factor of two. Each PAW file was tested on a few small radicals or free ions, against all-electron X2C in PySCF in the same functional, with the coupling's operator by our own code. Each isotope below has VASP's error in a for the worst test with s-like spin, and for the worst with pure p or d spin, whose a comes from polarisation alone, where there was such a test. Those errors are percentages of the all-electron HSE06 value, and a positive one lies on the side away from zero. With p or d spin, much of r²SCAN's and PBEsol's difference from HSE06 in a is this error in the core's treatment, so b and the atoms' spins compare the functionals more fairly. The field gradients weren't tested in that way. Quadrupole couplings of B, Zn, Ga, Ge and In may be somewhat off. Searching 61 defects again, with three times the random moves, found a lower state at 7 of their 183 stable charges (4%).", "definitions": "Couplings are for H = S·A·I, with the state's whole spin S, and include the sign of the isotope's magnetic moment. The isotropic part a is the contact term. The axial part b is half of the dipolar principal value of largest size, so an axial tensor has a + 2b along its axis and a − b across it. At g = 2, 28.0 MHz splits a line by 1 mT. Vzz is the electric field gradient's principal value of largest size, and η is |Vxx − Vyy|/|Vzz|. In the methods other than HSE06, b and Vzz are from the principal values whose axes lie nearest to HSE06's. An atom's spin is the net spin, in electrons, of all the space that is nearer to it than to any other atom, so a vacancy's is shared among its neighbours. The parts by angular momentum are those within its PAW sphere, which misses much of a diffuse orbital and can take in some of a neighbour's. Places are in Å from the defect's middle. They and the axes are in the Cartesian frame of the primitive cell below. A small v is a vacancy.", "structure_in_HSE06": {"in_words": "One F lies on a 3-fold site of O, with 2 Hf at 2.11 to 2.27 Å, 1 Lu at 2.22 Å and 3 O at 2.50 to 2.74 Å. One Lu lies on a 7-fold site of Hf, with 6 O at 2.14 to 2.38 Å and 1 F at 2.22 Å. Those two atoms are 2.22 Å apart.", "atoms_as_element_x_y_z_spin": ["F 0.64 0.84 -0.33 0.00", "Lu -0.64 -0.84 0.33 0.00", "Hf 2.43 1.94 -0.08 0.00", "O 1.23 -1.81 0.69 0.01", "O -1.32 -2.27 -1.13 0.00", "O -1.73 -2.31 1.59 0.00", "O -2.16 0.43 1.42 0.01", "Hf -0.20 1.49 -2.34 0.00", "O -1.68 0.36 -1.32 0.00", "O 0.28 0.07 2.33 0.75", "O 1.56 2.51 -1.95 0.00", "O 1.14 3.35 0.63 0.00", "O 0.99 -0.06 -2.94 0.00", "O 2.95 0.41 1.33 0.01", "O -1.22 2.98 -1.06 0.00", "O 3.38 0.34 -1.28 0.00"]}, "spin_on_all_atoms_by_element": {"HSE06": {"F": 0.0, "Hf": -0.04, "Lu": 0.0, "O": 1.03}, "DD-PBE0": {"F": 0.0, "Hf": -0.04, "Lu": 0.0, "O": 1.03}, "r²SCAN": {"F": 0.0, "Hf": -0.04, "Lu": 0.01, "O": 1.03}, "PBEsol": {"F": 0.0, "Hf": -0.04, "Lu": 0.01, "O": 1.03}}, "isotopes": {"¹⁷⁵Lu": {"I": "7/2", "γ/2π_MHz/T": 4.862, "Q_barn": 3.49, "natural_abundance_percent": 97.41, "tests_on_radicals": {"with pure d spin": "none", "with s-like spin": {"all_electron_a_in_HSE06_MHz": 5765, "VASP's_error_percent": {"HSE06": 9, "r²SCAN": 11, "PBEsol": 10}}, "VASP's_error_in_b_in_HSE06_percent": 13}}, "¹⁹F": {"I": "1/2", "γ/2π_MHz/T": 40.078, "natural_abundance_percent": 100.0, "tests_on_radicals": {"with s-like spin": {"all_electron_a_in_HSE06_MHz": 999, "VASP's_error_percent": {"HSE06": -1, "r²SCAN": 7, "PBEsol": 0}}, "with pure p spin": {"all_electron_a_in_HSE06_MHz": 153, "VASP's_error_percent": {"HSE06": 32, "r²SCAN": 205, "PBEsol": 59}}, "VASP's_error_in_b_in_HSE06_percent": 1}}, "¹⁷O": {"I": "5/2", "γ/2π_MHz/T": -5.774, "Q_barn": -0.0256, "natural_abundance_percent": 0.038, "tests_on_radicals": {"with s-like spin": {"all_electron_a_in_HSE06_MHz": -275, "VASP's_error_percent": {"HSE06": 3, "r²SCAN": 15, "PBEsol": 6}}, "with pure p spin": {"all_electron_a_in_HSE06_MHz": -58.8, "VASP's_error_percent": {"HSE06": 5, "r²SCAN": 69, "PBEsol": 19}}, "VASP's_error_in_b_in_HSE06_percent": 2}}, "¹⁷⁷Hf": {"I": "7/2", "γ/2π_MHz/T": 1.728, "Q_barn": 3.37, "natural_abundance_percent": 18.6, "tests_on_radicals": {"with pure d spin": "none", "with s-like spin": {"all_electron_a_in_HSE06_MHz": 511, "VASP's_error_percent": {"HSE06": 10, "r²SCAN": 10, "PBEsol": 12}}, "VASP's_error_in_b_in_HSE06_percent": -7}}}, "about_the_shells": "No symmetry was imposed on the runs. The approximate point group has those of the crystal's operations that keep the nearby atoms within 0.07 Å (0.2 Å in a flexible network, if its bonds match), and the main spins and their couplings within 15%, in HSE06 or on a mesh if one was run. Spins and tensors are averaged over it, since the supercell and its k-point often have less symmetry than the defect. Where they split like nuclei by more than that, the group found is too low. A shell is the nuclei of one element that lie about as far from the defect's middle and whose principal values match within about 5% of the largest, by symmetry or by chance. Its values are their mean, and its place, neighbours and axis are those of one of them. Only the defect's own atoms, those with the most spin and the most strongly coupled are given, and none that lies nearly as close to the defect's image in the next cell. The values are for one frozen structure, whose spin can be gathered on fewer atoms than ESR finds. A real centre that hops or tunnels between like distortions shows their average, and one on another of the host's sites may differ.", "approximate_point_group": "C1", "shells": [{"nucleus": "¹⁷⁵Lu", "count": 1, "role": "the defect's own", "place_Å": "-0.64 -0.84 0.33", "from_the_nearest_atom_with_the_most_spin_Å": 2.38, "neighbours": "6 O at 2.14 to 2.38 Å and 1 F at 2.22 Å", "spin_on_each_atom": {"HSE06": 0.003, "DD-PBE0": 0.003, "r²SCAN": 0.01, "PBEsol": 0.01}, "spin_in_its_sphere_in_HSE06": {"s": -0.001, "p": 0.001, "d": -0.001, "f": 0.004}, "isotropic_a_MHz": {"HSE06": -17.9, "DD-PBE0": -17.9, "r²SCAN": -11.9, "PBEsol": -11.3}, "axial_b_MHz": {"HSE06": 5.18, "DD-PBE0": 5.23, "r²SCAN": 6.95, "PBEsol": 4.69}, "principal_values_in_HSE06_MHz": [-23.6, -22.6, -7.52], "axis_of_b_in_HSE06": "0.34 0.15 0.93"}, {"nucleus": "¹⁹F", "count": 1, "role": "the defect's own", "place_Å": "0.64 0.84 -0.33", "from_the_nearest_atom_with_the_most_spin_Å": 2.8, "neighbours": "2 Hf at 2.11 to 2.27 Å and 1 Lu at 2.22 Å", "spin_on_each_atom": {"HSE06": 0.001, "DD-PBE0": 0.001, "r²SCAN": 0.0, "PBEsol": 0.001}, "spin_in_its_sphere_in_HSE06": {"p": 0.001}, "isotropic_a_MHz": {"HSE06": 0.21, "DD-PBE0": 0.04, "r²SCAN": -1.16, "PBEsol": -0.41}, "core's_part_of_a_in_HSE06_MHz": -1.65, "axial_b_MHz": {"HSE06": 4.6, "DD-PBE0": 4.55, "r²SCAN": 3.92, "PBEsol": 4.16}, "principal_values_in_HSE06_MHz": [9.4, -4.56, -4.22], "axis_of_b_in_HSE06": "-0.25 -0.11 0.96"}, {"nucleus": "¹⁷O", "count": 1, "role": "the one with the most spin in HSE06", "place_Å": "0.28 0.07 2.33", "neighbours": "2 Hf at 2.13 to 2.15 Å and 1 Lu at 2.38 Å", "spin_on_each_atom": {"HSE06": 0.752, "DD-PBE0": 0.73, "r²SCAN": 0.613, "PBEsol": 0.452}, "spin_in_its_sphere_in_HSE06": {"s": 0.011, "p": 0.607}, "isotropic_a_MHz": {"HSE06": -46.3, "DD-PBE0": -43.2, "r²SCAN": -75.7, "PBEsol": -18.7}, "core's_part_of_a_in_HSE06_MHz": 95.7, "axial_b_MHz": {"HSE06": -113, "DD-PBE0": -110, "r²SCAN": -93.0, "PBEsol": -66.3}, "principal_values_in_HSE06_MHz": [-272, 66.6, 66.0], "axis_of_b_in_HSE06": "0.59 0.81 -0.06", "quadrupole_coupling_eQVzz/h_MHz": {"HSE06": -13.5, "DD-PBE0": -13.1, "r²SCAN": -10.8, "PBEsol": -7.36}, "η_in_HSE06": 0.26}, {"nucleus": "¹⁷O", "count": 1, "place_Å": "0.70 2.41 3.17", "from_the_nearest_atom_with_the_most_spin_Å": 2.52, "neighbours": "3 Hf at 2.06 to 2.17 Å", "spin_on_each_atom": {"HSE06": 0.167, "DD-PBE0": 0.177, "r²SCAN": 0.194, "PBEsol": 0.182}, "spin_in_its_sphere_in_HSE06": {"s": 0.005, "p": 0.146}, "isotropic_a_MHz": {"HSE06": -27.6, "DD-PBE0": -26.7, "r²SCAN": -35.2, "PBEsol": -16.5}, "core's_part_of_a_in_HSE06_MHz": 23.6, "axial_b_MHz": {"HSE06": -27.7, "DD-PBE0": -29.2, "r²SCAN": -31.3, "PBEsol": -27.9}, "principal_values_in_HSE06_MHz": [-83.0, 0.15, 0.06], "axis_of_b_in_HSE06": "-0.16 0.85 0.51", "quadrupole_coupling_eQVzz/h_MHz": {"HSE06": -2.67, "DD-PBE0": -2.86, "r²SCAN": -3.1, "PBEsol": -2.7}, "η_in_HSE06": 0.4}, {"nucleus": "¹⁷⁷Hf", "count": 1, "place_Å": "-1.14 1.50 3.02", "from_the_nearest_atom_with_the_most_spin_Å": 2.13, "neighbours": "7 O at 2.06 to 2.18 Å", "spin_on_each_atom": {"HSE06": -0.019, "DD-PBE0": -0.018, "r²SCAN": -0.018, "PBEsol": -0.012}, "spin_in_its_sphere_in_HSE06": {"s": -0.001, "p": -0.001, "d": -0.019}, "isotropic_a_MHz": {"HSE06": -20.5, "DD-PBE0": -20.1, "r²SCAN": -19.2, "PBEsol": -14.1}, "axial_b_MHz": {"HSE06": 0.84, "DD-PBE0": 0.83, "r²SCAN": 0.71, "PBEsol": 0.44}, "principal_values_in_HSE06_MHz": [-21.8, -20.9, -18.8], "axis_of_b_in_HSE06": "0.37 -0.13 0.92"}, {"nucleus": "¹⁷O", "count": 1, "place_Å": "0.67 -2.58 3.25", "from_the_nearest_atom_with_the_most_spin_Å": 2.83, "neighbours": "3 Hf at 2.04 to 2.16 Å", "spin_on_each_atom": {"HSE06": 0.036, "DD-PBE0": 0.038, "r²SCAN": 0.049, "PBEsol": 0.056}, "spin_in_its_sphere_in_HSE06": {"s": 0.001, "p": 0.033}, "isotropic_a_MHz": {"HSE06": -5.85, "DD-PBE0": -5.6, "r²SCAN": -7.92, "PBEsol": -3.6}, "core's_part_of_a_in_HSE06_MHz": 5.38, "axial_b_MHz": {"HSE06": -6.49, "DD-PBE0": -6.8, "r²SCAN": -8.26, "PBEsol": -8.79}, "principal_values_in_HSE06_MHz": [-18.8, 0.79, 0.48], "axis_of_b_in_HSE06": "-0.44 0.90 -0.04", "quadrupole_coupling_eQVzz/h_MHz": {"HSE06": -1.06, "DD-PBE0": -1.05, "r²SCAN": -1.02, "PBEsol": -0.92}, "η_in_HSE06": 0.86}, {"nucleus": "¹⁷⁷Hf", "count": 1, "place_Å": "1.99 -1.21 2.54", "from_the_nearest_atom_with_the_most_spin_Å": 2.15, "neighbours": "7 O at 2.04 to 2.24 Å", "spin_on_each_atom": {"HSE06": -0.012, "DD-PBE0": -0.012, "r²SCAN": -0.012, "PBEsol": -0.009}, "spin_in_its_sphere_in_HSE06": {"p": -0.001, "d": -0.012}, "isotropic_a_MHz": {"HSE06": -16.9, "DD-PBE0": -16.4, "r²SCAN": -15.4, "PBEsol": -11.1}, "axial_b_MHz": {"HSE06": -0.74, "DD-PBE0": -0.71, "r²SCAN": -0.66, "PBEsol": -0.46}, "principal_values_in_HSE06_MHz": [-18.4, -16.6, -15.8], "axis_of_b_in_HSE06": "0.78 -0.62 -0.07"}, {"nucleus": "¹⁷⁷Hf", "count": 1, "place_Å": "1.43 1.84 5.14", "from_the_nearest_atom_with_the_most_spin_Å": 3.51, "neighbours": "7 O at 2.04 to 2.26 Å", "spin_on_each_atom": {"HSE06": -0.003, "DD-PBE0": -0.003, "r²SCAN": -0.004, "PBEsol": -0.004}, "spin_in_its_sphere_in_HSE06": {"d": -0.003}, "isotropic_a_MHz": {"HSE06": -3.99, "DD-PBE0": -4.16, "r²SCAN": -5.29, "PBEsol": -4.96}, "axial_b_MHz": {"HSE06": 0.06, "DD-PBE0": 0.05, "r²SCAN": 0.06, "PBEsol": -0.05}, "principal_values_in_HSE06_MHz": [-4.1, -3.99, -3.88]}], "agreement_between_methods": {"about": "Each is against HSE06. The overlap is 1 − Σ|s − s′|/Σ(|s| + |s′|) over all atoms, and is 1 where their spins are the same. The counts and the mean are over the shells above that have a principal value of 5 MHz or more in HSE06, and the mean is of the changes' sizes, in the principal value whose axis lies nearest to that of HSE06's largest. DD-PBE0 has nearly HSE06's share of exact exchange in this host, so their agreement is little test.", "DD-PBE0": {"overlap_of_the_atoms'_spins": 0.98, "shells_with_the_same_sign_of_a": "7 of 7", "same_strongest_shell": true, "mean_change_in_the_largest_principal_value_percent": 2}, "r²SCAN": {"overlap_of_the_atoms'_spins": 0.86, "shells_with_the_same_sign_of_a": "6 of 7", "same_strongest_shell": true, "mean_change_in_the_largest_principal_value_percent": 16}, "PBEsol": {"overlap_of_the_atoms'_spins": 0.71, "shells_with_the_same_sign_of_a": "6 of 7", "same_strongest_shell": true, "mean_change_in_the_largest_principal_value_percent": 25}}, "host_crystal": {"space_group": "P2_1/c", "primitive_cell_Å": ["5.1136 0.0000 -0.0068", "0.0000 5.1816 0.0000", "-0.8647 0.0000 5.2237"], "supercell_matrix": [[-1, 2, -1], [1, 2, 1], [2, -1, -1]], "nearest_image_Å": 12.4}, "run_times": ["a rough start in PBEsol or PBEsol+U, an HSE06 relaxation, and the couplings in HSE06 and then in the three other methods, in VASP (144 atoms): 9,883 s on 16 vCPUs (Intel Xeon)."]}